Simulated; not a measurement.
{"formula": "Hf3Au4Al2", "space_group": "C2/m", "property": "orbital make-up of the electronic states", "method": {"name": "r²SCAN, with Löwdin's projections of the states", "program": "our DFT code", "known_error": "In our tests on 61 crystals, our DFT code and VASP agreed within 0.05 eV on a centre and 1 point on a share nine times in ten, but another choice of orbitals often changes a share by 10 to 60% of itself, and typically moves a centre by 0.1 eV, or by 0.3 for an early metal's d and 0.7 for a metal's p."}, "notes": ["Our DFT code projects the states on free atoms' orbitals, made orthogonal by Löwdin's method, and our own script averages over energy, so counts and shares are approximate.", "A shell's centre is the mean energy of the middle 80% of its filled states, over all its element's atoms, and its marks are the means around their 10% and 90% points. Its count includes its share of the bonds, so a formally empty shell has one too.", "Energies are from the Fermi level, and states are counted down to −12 eV, or −17 for Hf 5d and Al 3p. A shell may have gaps between its marks, so its centre is a mean and needn't be a level. Weight in a distant band can pull a mark far out, and the centre too.", "Densities of states are of both spins, and are converged to about 5%, except beside narrow peaks and in dips. Those at the Fermi level are averaged over about 0.1 eV, so beside a steep edge they take in its tail.", "The rest of the states lies in shells that aren't named, such as most elements' outer s, or in no orbital, as between the atoms. Most metals' empty p shells aren't projected on, so their neighbours' counts and shares take in part of that weight.", "These states are calculated without spin–orbit coupling, which would split Au 5d and Hf 5d."], "values": {"filled_shells": {"Hf 5d": {"electrons_per_atom": 3.1, "centre_eV": -2.66, "lower_mark_eV": -6.8, "upper_mark_eV": -0.3}, "Au 5d": {"electrons_per_atom": 9.5, "centre_eV": -5.6, "lower_mark_eV": -6.8, "upper_mark_eV": -4.0}, "Al 3p": {"electrons_per_atom": 2.6, "centre_eV": -3.66, "lower_mark_eV": -7.4, "upper_mark_eV": -0.7}}, "states_at_the_fermi_level_per_eV_per_atom": 0.53, "mean_states_per_eV_per_atom_in_ranges_from_the_fermi_level": {"−1.5 to 0 eV": 0.51, "−0.3 to 0 eV": 0.53, "0 to 0.3 eV": 0.5, "0 to 1.5 eV": 0.51}, "shares_at_the_fermi_level_percent": {"Hf 5d": 62, "Al 3p": 13, "Au 5d": 10, "the rest": 15}, "states_at_the_fermi_level_per_eV_per_atom_of_its_element": {"Hf 5d": 0.99, "Au 5d": 0.12, "Al 3p": 0.31}}, "structure": {"cell": {"a": 9.979, "b": 4.562, "c": 8.408, "beta": 122.51}, "sites": [["Hf", "2a", 0, 0, 0], ["Hf", "4i", 0.3371, 0, 0.3266], ["Au", "4i", 0.0698, 0, 0.3945], ["Au", "4i", 0.2944, 0, 0.9464], ["Al", "4i", 0.3853, 0, 0.7147]], "relaxed_in": "r²SCAN", "starting_structure": "a calculated one from the Alexandria database"}, "ground_state": {"method": "r²SCAN", "program": "our DFT code", "energy_above_hull_meV_per_atom": 53, "magnetic_order": "none"}, "notes_on_the_results": {"notes": ["Within 1.5 eV of the Fermi level the density of states, per eV and atom and averaged over about 0.1 eV, is highest (0.64) at +0.45 eV. Within 1.5 eV of the Fermi level it is lowest (0.35) at +0.85 eV."]}, "run_times": {"this_property": ["Our DFT code, r²SCAN single point with density of states (9 atoms, 9×9×9 k-mesh, 16×16×16 k-mesh for the density of states): 76 s on 16 vCPUs (AMD EPYC)."]}}